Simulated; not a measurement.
{"material": "amorphous SiO₂/largely crystalline HfO₂ with an oxide layer of 50% Ca and 50% Sm", "family": "dipole layers between amorphous silica and largely crystalline hafnia", "design": {"dopant": "Sm", "codopant": "Ca", "share": 50}, "added_cations_1e14_per_cm2": {"Ca": 3.63, "Sm": 3.63}, "method": "Learned potentials made this structure. NEP89 quenched the two films, and PET-MAD relaxed them, and then, with every mass set to 25 u, melted the middle of the stack at 5000 K, held it at 3200 K for 4.5 ps, cooled it to 1400 K in 9 ps and then to 100 K, and relaxed it. r²SCAN in our DFT code at 500 eV (PAW, Γ point, dipole correction) then relaxed it for up to 12 steps, towards 0.12 eV/Å. Atoms tagged 0 stayed where the potentials put them, and those tagged 2 moved as one body. The undoped stacks' and crystalline oxides' values were calculated beforehand in our DFT code, with the same PAW files. A threshold shift is the vacuum step of a blank, which is the same stack with a layer of HfO₂, less this stack's. The learned potential is poor for open 4f shells, so it melted Y in place of Sm, and only the DFT relaxation tells the two apart. There Sm is trivalent, with its 4f electrons held in the core, so their levels are left out of the gap.", "check_against_measurements": "This method missed its check: for six elements, differences between mean shifts were 0.32 V off, where 0.25 was allowed and predicting no change gives 0.44. That supports a large change's direction, and not its size. The other quantities are unchecked. No measured shift was compared for Ca. No measured shift was compared for Sm.", "limits": "There is no silicon channel, gate metal or fixed charge, and the layer was put at the interface by hand. The potentials have no explicit long-range electrostatics. PET-MAD's energies favour large dipoles more than r²SCAN's do, so it probably exaggerates differences between layers. The slab's free faces can set its gap. The melt's height is fixed by an assumed volume for each oxide, which the added thickness mostly repeats.", "note": "This is one small glass. Its step scatters from glass to glass by 0.6 to 1.2 V, depending on the layer, so only the mean of many is a prediction. A state's shares are as our DFT code divides it among the atoms, and another division would give other shares.", "caution": "Some of these results are doubtful; see the notes after them.", "zero_of_the_shifts": "The blank only adds HfO₂ to HfO₂, which should shift nothing, yet its vacuum step lies 0.26 ± 0.05 V from that of the stack with no layer, for an unknown cause. So the zero of these shifts is unsure by about that much, and those from the blank were mostly more negative than the measured ones.", "threshold_shift_of_all_cells_V": {"mean": -0.645, "standard_error": 0.078, "cells": 128, "mean_from_the_stack_with_no_layer": -0.38}, "r2SCAN": {"vacuum_step_hafnia_less_silica_eV": -1.028, "slab_gap_eV": 4.016, "highest_filled_state_shares": {"O": 0.95, "Si": 0.05, "Hf": 0.0, "Sm": 0.0, "Ca": 0.0}, "lowest_empty_state_shares": {"O": 0.38, "Si": 0.0, "Hf": 0.62, "Sm": 0.0, "Ca": 0.0}, "threshold_shift_V": -0.395, "largest_force_left_eV_per_angstrom": 0.137, "dopants": {"Ca": {"effective_coordination_number": 4.53, "oxygen_bond_angstrom": 2.314, "share_of_its_oxygens_on_Si": 0.73, "share_of_its_oxygens_on_Hf": 0.33}, "Sm": {"effective_coordination_number": 5.27, "oxygen_bond_angstrom": 2.34, "share_of_its_oxygens_on_Si": 0.47, "share_of_its_oxygens_on_Hf": 0.58}}, "Si_O_Si_bridges": 41, "oxygens_on_one_Si": 14, "O_O_bonds": 0}, "structure_from_the_learned_potentials": {"cell_angstrom": [10.5, 10.5, 29.0], "elements": "O O Si O O O O O O Si Si O Si Si Si O O O Si O O O Si O O O Si Si O O Si O O O Si O Si O O Si O O O O O Si O Si O Si Si O O Si Si Si O O O O O Si O O O O Si Si O O O O Hf Hf O Hf O O Hf O Hf O O Hf Hf O Hf O Hf O O O O O O Hf O O O O O Hf O Hf O O Hf Hf O O Hf O O O O O O O O O Hf O O O O Hf O O Hf Hf Hf O O Hf O Hf Hf O O O O O Hf O Sm Ca O O Ca O O O Ca O Sm O Ca O Sm O O Sm", "tags": "100001000111110101000100000111101001000111011101100111001001000100101010111212121111222121222211111122111121212122212122121122121111222222221122111111111111111111", "positions_angstrom": [[5.348, 4.491, 10.176], [2.27, 1.735, 8.39], [4.449, 5.534, 6.192], [8.019, 7.15, 5.2], [8.524, 3.012, 6.424], [0.84, 4.406, 10.422], [5.318, 6.712, 5.452], [0.569, 9.319, 8.64], [6.514, 10.289, 7.69], [2.976, 0.797, 9.544], [0.85, 7.868, 12.214], [5.933, 8.33, 9.722], [9.56, 2.062, 12.361], [1.514, 0.347, 12.125], [6.81, 8.898, 8.508], [10.368, 0.604, 12.455], [5.598, 1.404, 5.827], [8.364, 8.966, 9.139], [6.651, 0.181, 6.092], [6.735, 7.722, 7.398], [9.37, 0.597, 7.844], [4.726, 9.5, 11.792], [8.494, 4.187, 7.537], [1.124, 5.967, 8.316], [9.398, 8.479, 6.891], [2.342, 7.92, 7.169], [1.857, 1.486, 6.802], [9.794, 3.912, 10.152], [4.359, 1.158, 10.325], [1.317, 6.933, 13.41], [6.704, 2.084, 13.766], [7.057, 4.287, 8.237], [3.737, 4.412, 12.339], [2.818, 5.676, 6.098], [5.484, 4.293, 8.582], [4.617, 2.902, 16.39], [4.62, 2.615, 6.325], [8.17, 0.663, 5.655], [8.886, 5.684, 7.121], [5.577, 8.172, 11.356], [9.752, 8.129, 12.196], [4.744, 6.787, 11.518], [1.88, 10.378, 6.57], [1.695, 9.26, 12.254], [9.584, 2.457, 10.822], [1.53, 5.783, 9.88], [4.791, 5.529, 7.788], [4.479, 4.535, 16.705], [5.394, 1.466, 12.832], [1.972, 9.331, 7.804], [1.638, 6.504, 6.849], [8.946, 5.022, 10.93], [2.276, 1.234, 13.223], [4.241, 5.302, 11.107], [9.27, 1.555, 6.52], [6.573, 7.714, 5.778], [1.013, 7.05, 10.743], [0.367, 1.914, 6.243], [4.869, 4.063, 5.593], [6.912, 0.223, 11.06], [4.868, 2.918, 7.926], [9.285, 6.987, 6.238], [3.149, 9.836, 8.796], [6.26, 3.589, 14.042], [9.59, 3.572, 8.565], [6.321, 9.27, 5.305], [5.411, 0.472, 11.429], [9.541, 9.507, 8.147], [1.788, 0.814, 10.631], [3.066, 2.214, 6.005], [3.091, 5.575, 9.996], [0.346, 6.641, 5.847], [5.845, 7.697, 16.7], [9.818, 6.946, 18.387], [2.887, 5.768, 20.192], [3.031, 0.604, 22.263], [6.472, 10.408, 19.875], [8.28, 9.696, 21.784], [4.546, 9.739, 19.386], [6.529, 7.29, 23.797], [9.836, 1.808, 18.34], [4.515, 4.574, 18.343], [10.012, 5.724, 20.135], [8.305, 4.353, 19.568], [10.03, 5.851, 22.274], [3.026, 4.477, 23.748], [8.284, 3.187, 23.37], [0.952, 5.693, 17.946], [4.782, 8.438, 23.368], [6.659, 5.544, 20.165], [1.282, 6.968, 21.982], [4.779, 1.722, 21.977], [4.781, 6.97, 21.979], [3.028, 9.728, 23.731], [9.406, 10.164, 14.937], [8.38, 9.607, 19.633], [10.302, 2.597, 16.587], [1.162, 0.81, 18.286], [8.661, 0.178, 17.857], [9.913, 0.477, 20.135], [10.029, 7.29, 23.797], [3.031, 5.851, 22.274], [3.045, 0.267, 20.23], [1.283, 4.555, 19.6], [10.246, 5.122, 15.274], [4.417, 0.634, 17.949], [6.53, 5.854, 22.271], [1.143, 4.327, 16.348], [10.034, 2.037, 23.791], [3.084, 5.074, 16.059], [8.281, 8.441, 23.369], [2.623, 8.855, 18.531], [8.286, 4.446, 21.791], [1.285, 1.721, 21.972], [1.276, 9.693, 21.784], [10.132, 3.285, 19.668], [6.533, 9.733, 23.74], [6.556, 9.581, 16.825], [4.786, 9.694, 21.785], [10.035, 4.48, 23.748], [1.272, 9.832, 19.645], [3.03, 2.034, 23.797], [8.544, 5.408, 17.921], [8.076, 8.072, 18.394], [4.776, 4.444, 21.792], [4.78, 3.187, 23.372], [7.835, 2.69, 18.526], [6.531, 4.48, 23.742], [4.798, 5.948, 19.616], [8.602, 9.103, 16.34], [2.779, 1.622, 17.164], [10.24, 8.466, 19.708], [8.279, 6.97, 21.98], [10.032, 0.602, 22.264], [6.53, 2.04, 23.793], [1.281, 8.437, 23.368], [6.53, 0.604, 22.265], [3.033, 7.288, 23.8], [10.03, 9.731, 23.739], [8.282, 1.721, 21.977], [10.393, 8.172, 16.868], [2.165, 2.709, 15.47], [1.283, 3.186, 23.37], [1.281, 4.442, 21.789], [0.514, 1.254, 14.82], [7.892, 5.184, 15.623], [10.336, 2.984, 13.404], [5.724, 5.554, 16.372], [0.018, 5.205, 13.037], [6.96, 7.982, 12.13], [5.112, 7.746, 18.77], [2.129, 0.11, 15.981], [8.26, 9.733, 12.764], [8.076, 1.763, 12.931], [3.859, 2.943, 13.826], [4.177, 8.088, 15.916], [8.434, 7.128, 10.729], [6.834, 1.252, 15.13], [2.161, 8.485, 16.325], [2.003, 3.294, 18.193], [7.612, 7.485, 15.631], [6.447, 1.26, 17.2]]}, "structure_after_r2SCAN": {"cell_angstrom": [10.5, 10.5, 29.0], "elements": "O O Si O O O O O O Si Si O Si Si Si O O O Si O O O Si O O O Si Si O O Si O O O Si O Si O O Si O O O O O Si O Si O Si Si O O Si Si Si O O O O O Si O O O O Si Si O O O O Hf Hf O Hf O O Hf O Hf O O Hf Hf O Hf O Hf O O O O O O Hf O O O O O Hf O Hf O O Hf Hf O O Hf O O O O O O O O O Hf O O O O Hf O O Hf Hf Hf O O Hf O Hf Hf O O O O O Hf O Sm Ca O O Ca O O O Ca O Sm O Ca O Sm O O Sm", "tags": "100001000111110101000100000111101001000111011101100111001001000100101010111212121111222121222211111122111121212122212122121122121111222222221122111111111111111111", "positions_angstrom": [[5.429, 4.496, 10.188], [2.27, 1.735, 8.39], [4.449, 5.534, 6.192], [8.019, 7.15, 5.2], [8.524, 3.012, 6.424], [0.827, 4.154, 10.35], [5.318, 6.712, 5.452], [0.569, 9.319, 8.64], [6.514, 10.289, 7.69], [2.934, 0.787, 9.535], [0.693, 7.71, 12.111], [5.883, 8.238, 9.652], [9.453, 1.867, 12.217], [1.386, 0.153, 12.004], [6.81, 8.898, 8.508], [10.227, 0.378, 12.268], [5.598, 1.404, 5.827], [8.357, 8.946, 9.133], [6.651, 0.181, 6.092], [6.735, 7.722, 7.398], [9.37, 0.597, 7.844], [4.607, 9.421, 11.677], [8.494, 4.187, 7.537], [1.124, 5.967, 8.316], [9.398, 8.479, 6.891], [2.342, 7.92, 7.169], [1.857, 1.486, 6.802], [9.756, 3.761, 10.156], [4.295, 1.166, 10.317], [0.958, 7.051, 13.567], [6.636, 1.837, 13.722], [7.057, 4.287, 8.237], [3.705, 4.278, 12.316], [2.818, 5.676, 6.098], [5.484, 4.293, 8.582], [4.378, 2.495, 16.11], [4.62, 2.615, 6.325], [8.17, 0.663, 5.655], [8.886, 5.684, 7.121], [5.409, 8.062, 11.254], [9.626, 7.898, 11.823], [4.493, 6.728, 11.382], [1.88, 10.378, 6.57], [1.568, 9.065, 11.999], [9.387, 2.28, 10.687], [1.543, 5.528, 9.839], [4.791, 5.529, 7.788], [4.089, 4.057, 16.543], [5.324, 1.319, 12.756], [1.972, 9.331, 7.804], [1.638, 6.504, 6.849], [8.968, 4.876, 10.989], [2.115, 0.925, 13.188], [4.186, 5.154, 11.07], [9.27, 1.555, 6.52], [6.573, 7.714, 5.778], [1.183, 6.646, 10.946], [0.367, 1.914, 6.243], [4.869, 4.063, 5.593], [6.807, 0.104, 10.906], [4.868, 2.918, 7.926], [9.285, 6.987, 6.238], [3.149, 9.836, 8.796], [6.353, 3.365, 14.018], [9.59, 3.572, 8.565], [6.321, 9.27, 5.305], [5.33, 0.383, 11.348], [9.541, 9.507, 8.147], [1.715, 0.772, 10.58], [3.066, 2.214, 6.005], [3.088, 5.196, 9.867], [0.346, 6.641, 5.847], [5.372, 7.218, 16.542], [9.289, 6.414, 18.226], [2.348, 5.193, 20.044], [2.457, 0.016, 22.104], [5.919, 9.857, 19.713], [7.706, 9.107, 21.626], [3.937, 9.184, 19.246], [5.955, 6.702, 23.639], [9.287, 1.289, 18.217], [3.951, 4.06, 18.16], [9.45, 5.175, 19.985], [7.769, 3.834, 19.428], [9.456, 5.263, 22.116], [2.452, 3.889, 23.589], [7.71, 2.598, 23.212], [0.46, 5.14, 17.836], [4.208, 7.85, 23.21], [6.083, 4.972, 19.996], [0.708, 6.379, 21.823], [4.205, 1.134, 21.819], [4.207, 6.381, 21.821], [2.454, 9.139, 23.572], [9.037, 9.544, 14.689], [7.809, 9.07, 19.449], [9.794, 2.158, 16.474], [0.549, 0.183, 18.081], [8.148, -0.356, 17.681], [9.342, -0.066, 19.975], [9.455, 6.701, 23.638], [2.457, 5.262, 22.116], [2.453, -0.218, 20.064], [0.743, 3.99, 19.483], [10.015, 4.773, 15.156], [3.88, 0.083, 17.796], [5.956, 5.266, 22.113], [0.742, 3.797, 16.278], [9.46, 1.449, 23.632], [2.687, 4.506, 15.803], [7.707, 7.853, 23.211], [2.137, 8.277, 18.511], [7.712, 3.858, 21.633], [0.711, 1.133, 21.814], [0.702, 9.105, 21.625], [9.586, 2.74, 19.547], [5.959, 9.145, 23.582], [6.075, 9.096, 16.532], [4.212, 9.106, 21.626], [9.461, 3.891, 23.59], [0.721, 9.235, 19.487], [2.456, 1.446, 23.639], [8.047, 4.859, 17.768], [7.526, 7.539, 18.195], [4.202, 3.855, 21.633], [4.206, 2.598, 23.214], [7.327, 2.155, 18.424], [5.957, 3.892, 23.584], [4.241, 5.446, 19.436], [8.114, 8.592, 16.129], [2.177, 0.942, 17.118], [9.666, 7.91, 19.561], [7.705, 6.382, 21.822], [9.458, 0.014, 22.106], [5.956, 1.452, 23.635], [0.707, 7.849, 23.21], [5.956, 0.016, 22.107], [2.459, 6.699, 23.642], [9.456, 9.143, 23.581], [7.708, 1.133, 21.819], [9.862, 7.62, 16.717], [1.765, 2.131, 15.515], [0.709, 2.598, 23.212], [0.707, 3.854, 21.631], [0.039, 0.781, 14.722], [7.503, 4.714, 15.473], [10.303, 2.789, 13.188], [5.303, 5.104, 16.279], [-0.099, 5.043, 12.996], [6.778, 7.795, 12.032], [4.618, 7.226, 18.599], [1.589, -0.49, 15.808], [8.149, 9.502, 12.522], [8.04, 1.489, 12.908], [3.551, 2.644, 13.819], [3.692, 7.53, 15.745], [8.131, 6.847, 10.564], [6.699, 0.9, 15.008], [1.547, 7.779, 15.714], [1.486, 2.689, 18.147], [7.158, 6.97, 15.459], [5.954, 0.8, 17.059]]}, "notes_on_the_results": {"known_limit": "Where our DFT code holds a lanthanide's 4f shell in the core, it uses pslibrary's PAW files with an added f projector. That projector was set by agreement with VASP, so a repeat in VASP isn't wholly independent. "}, "run_times": ["melt and quench of 2 cells with the learned potential PET-MAD, 64 runs (162 atoms): 2,143 to 5,808 s each on 4 vCPUs (AMD EPYC, Intel Xeon).", "r²SCAN relaxation in our DFT code, 128 runs (162 atoms): 126 to 911 s each on 16 vCPUs (AMD EPYC, Intel Xeon).", "HSE06 single point in our DFT code, 4 runs (162 atoms): 661 to 1,191 s each on 16 vCPUs (AMD EPYC, Intel Xeon)."]}